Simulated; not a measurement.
{"material": "amorphous SiO₂/largely crystalline HfO₂ with an oxide layer of 50% Al and 50% Bi", "family": "dipole layers between amorphous silica and largely crystalline hafnia", "design": {"dopant": "Bi", "codopant": "Al", "share": 50}, "added_cations_1e14_per_cm2": {"Al": 3.63, "Bi": 3.63}, "method": "Learned potentials made this structure. NEP89 quenched the two films, and PET-MAD relaxed them, and then, with every mass set to 25 u, melted the middle of the stack at 5000 K, held it at 3200 K for 4.5 ps, cooled it to 1400 K in 9 ps and then to 100 K, and relaxed it. r²SCAN at 500 eV (PAW, Γ point, dipole correction) then relaxed it for up to 12 steps, towards 0.12 eV/Å. Atoms tagged 0 stayed where the potentials put them, and those tagged 2 moved as one body. The undoped stacks' and crystalline oxides' values were calculated beforehand in the DFT code, with the same PAW files. A threshold shift is the vacuum step of a blank, which is the same stack with a layer of HfO₂, less this stack's.", "check_against_measurements": "This method missed its check: for six elements, differences between mean shifts were 0.32 V off, where 0.25 was allowed and predicting no change gives 0.44. That supports a large change's direction, and not its size. The other quantities are unchecked. Measured with Al alone, in other stacks: +40 mV for each 10¹⁴/cm² (Suarez-Segovia et al., IEEE Electron Device Letters), and +0.12 V for 0.56 nm of its oxide (Zheng et al., IEEE Transactions on Electron Devices, 2022). No measured shift was compared for Bi.", "limits": "There is no silicon channel, gate metal or fixed charge, and the layer was put at the interface by hand. The potentials have no explicit long-range electrostatics. PET-MAD's energies favour large dipoles more than r²SCAN's do, so it probably exaggerates differences between layers. The slab's free faces can set its gap. The melt's height is fixed by an assumed volume for each oxide, which the added thickness mostly repeats.", "note": "This is one small glass. Its step scatters from glass to glass by 0.6 to 1.2 V, depending on the layer, so only the mean of many is a prediction. A state's shares are as the DFT code divides it among the atoms, and another division would give other shares.", "zero_of_the_shifts": "The blank only adds HfO₂ to HfO₂, which should shift nothing, yet its vacuum step lies 0.26 ± 0.05 V from that of the stack with no layer, for an unknown cause. So the zero of these shifts is unsure by about that much, and those from the blank were mostly more negative than the measured ones.", "threshold_shift_of_all_cells_V": {"mean": -0.333, "standard_error": 0.073, "cells": 126, "mean_from_the_stack_with_no_layer": -0.07}, "r2SCAN": {"vacuum_step_hafnia_less_silica_eV": -1.272, "slab_gap_eV": 3.741, "highest_filled_state_shares": {"Si": 0.0, "O": 0.94, "Hf": 0.04, "Al": 0.01, "Bi": 0.01}, "lowest_empty_state_shares": {"Si": 0.02, "O": 0.45, "Hf": 0.03, "Al": 0.01, "Bi": 0.48}, "threshold_shift_V": 0.31, "largest_force_left_eV_per_angstrom": 0.698, "dopants": {"Al": {"effective_coordination_number": 4.27, "oxygen_bond_angstrom": 1.791, "share_of_its_oxygens_on_Si": 0.64, "share_of_its_oxygens_on_Hf": 0.29}, "Bi": {"effective_coordination_number": 3.32, "oxygen_bond_angstrom": 2.164, "share_of_its_oxygens_on_Si": 0.36, "share_of_its_oxygens_on_Hf": 0.45}}, "Si_O_Si_bridges": 42, "oxygens_on_one_Si": 12, "O_O_bonds": 0}, "structure_from_the_learned_potentials": {"cell_angstrom": [10.5, 10.5, 29.0], "elements": "Si O Si O O Si Si O Si O O O O Si O Si O O O O Si O Si O O Si Si Si O O O O Si O O Si O O O Si O O O Si O Si O O O O O O O Si Si O O O O O O O Si Si Si O Si O O Si O O Hf Hf Hf Hf Hf O O O Hf Hf O Hf Hf O O O O O O Hf O O O O O O Hf Hf O Hf O O O O O O Hf O O O Hf O Hf O Hf Hf O O O O O Hf O Hf O O O O O Hf Hf O Hf Hf O O O O O O O O Al O O Al O O O O O Al O Bi O Bi Bi Al O Bi O O", "tags": "11110010100100000000010111100001010100101010001010110011000111111111001122212222211122112112121211111212111212122212112122121212122112212111212211111111111111111111", "positions_angstrom": [[7.014, 4.763, 9.032], [6.69, 4.3, 12.444], [2.355, 0.417, 11.578], [0.159, 7.705, 12.574], [0.617, 8.298, 5.724], [5.634, 7.336, 8.404], [8.066, 3.763, 11.745], [6.863, 6.361, 8.854], [10.473, 9.182, 11.948], [8.092, 10.269, 7.8], [0.619, 5.64, 5.859], [4.929, 7.972, 9.744], [3.835, 1.949, 5.233], [0.667, 4.243, 6.689], [4.625, 6.351, 7.578], [8.202, 0.136, 6.205], [4.425, 3.103, 7.475], [7.179, 9.641, 5.393], [0.771, 4.534, 8.288], [8.822, 2.155, 8.434], [4.677, 1.736, 8.313], [5.589, 4.264, 9.541], [8.435, 2.931, 7.067], [2.462, 8.745, 9.386], [8.175, 2.128, 11.933], [5.171, 3.813, 12.878], [5.45, 0.669, 13.623], [1.352, 7.004, 6.319], [7.817, 1.752, 6.082], [5.42, 7.312, 5.232], [9.778, 3.491, 6.367], [10.483, 9.095, 10.307], [3.579, 0.453, 5.876], [10.247, 3.457, 15.523], [2.006, 3.444, 6.257], [3.608, 8.547, 10.528], [9.753, 10.49, 5.725], [1.272, 7.04, 7.953], [3.051, 7.508, 11.628], [5.799, 8.831, 5.798], [3.718, 10.072, 11.148], [2.869, 7.014, 5.771], [3.898, 0.203, 13.637], [7.788, 0.97, 8.848], [6.238, 1.427, 8.637], [0.658, 9.84, 6.221], [8.067, 4.299, 10.194], [2.009, 0.063, 5.667], [3.021, 4.963, 9.368], [0.725, 9.852, 7.83], [7.949, 0.258, 10.258], [9.164, 10.076, 12.432], [3.978, 0.544, 7.454], [3.627, 3.347, 6.079], [4.107, 3.895, 9.991], [1.575, 0.623, 10.118], [5.976, 8.555, 7.391], [4.214, 4.76, 5.48], [7.401, 4.099, 7.59], [2.263, 2.927, 14.906], [0.988, 5.919, 10.542], [3.91, 2.282, 9.674], [0.954, 2.476, 15.899], [1.577, 5.736, 9.029], [7.944, 0.508, 11.841], [4.115, 3.976, 11.611], [1.163, 9.713, 9.36], [9.458, 4.253, 12.44], [4.566, 9.791, 5.315], [4.319, 6.324, 5.975], [1.338, 9.939, 12.423], [2.252, 1.767, 12.51], [6.936, 4.451, 22.236], [9.524, 2.697, 23.335], [4.273, 9.7, 23.328], [2.705, 4.567, 18.236], [9.526, 9.697, 23.332], [8.377, 0.951, 23.76], [5.527, 6.198, 21.752], [2.805, 6.2, 21.947], [1.69, 4.45, 22.239], [5.168, 6.33, 19.59], [4.044, 4.554, 19.867], [0.206, 2.521, 19.622], [9.523, 6.196, 23.334], [5.567, 4.453, 23.711], [2.273, 5.216, 16.095], [1.218, 4.4, 19.88], [0.317, 7.952, 23.701], [2.022, 9.642, 18.227], [6.624, 4.439, 20.086], [1.69, 7.951, 22.231], [7.215, 9.631, 18.292], [8.375, 4.45, 23.763], [9.104, 3.024, 18.619], [0.316, 4.446, 23.709], [1.151, 8.123, 16.08], [1.573, 1.033, 19.942], [2.886, 7.906, 17.502], [3.035, 0.942, 18.155], [4.198, 0.963, 19.875], [6.939, 7.945, 22.233], [1.214, 6.297, 18.026], [2.803, 2.702, 21.951], [6.745, 0.98, 20.12], [4.235, 8.174, 19.249], [7.714, 4.38, 16.248], [0.278, 2.692, 21.753], [5.222, 2.75, 19.654], [8.057, 6.196, 21.941], [6.549, 6.243, 18.115], [5.524, 2.708, 21.752], [6.94, 0.95, 22.233], [2.802, 9.701, 21.94], [0.4, 9.718, 19.552], [5.566, 0.952, 23.7], [8.098, 1.031, 18.433], [5.524, 9.773, 19.565], [8.377, 7.943, 23.76], [9.044, 5.797, 18.713], [8.052, 2.702, 21.946], [3.126, 7.954, 23.758], [9.533, 0.866, 19.925], [4.273, 2.702, 23.337], [1.451, 7.943, 20.159], [1.687, 0.95, 22.233], [4.798, 10.442, 17.77], [3.126, 0.949, 23.759], [3.78, 2.867, 18.076], [0.275, 9.701, 21.747], [5.567, 7.951, 23.704], [7.95, 7.721, 18.39], [7.617, 4.397, 18.207], [3.126, 4.454, 23.768], [4.275, 6.201, 23.337], [0.149, 6.422, 19.719], [5.526, 9.696, 21.744], [8.464, 1.256, 16.444], [1.273, 2.487, 17.541], [6.643, 7.901, 20.136], [0.282, 6.196, 21.754], [8.948, 7.751, 16.648], [0.317, 0.945, 23.707], [8.049, 9.698, 21.951], [2.808, 4.605, 14.571], [1.746, 5.247, 13.136], [4.452, 4.62, 14.049], [2.577, 1.156, 14.4], [3.243, 0.759, 16.054], [5.978, 0.23, 15.077], [9.505, 8.139, 19.626], [9.906, 10.197, 17.832], [3.856, 6.125, 17.964], [4.63, 10.124, 16.035], [6.541, 0.107, 12.522], [0.918, 3.767, 11.79], [5.422, 2.285, 13.354], [8.241, 2.793, 15.094], [9.936, 9.614, 15.853], [1.552, 6.755, 12.061], [0.852, 0.998, 15.179], [0.155, 6.25, 16.112], [4.058, 8.477, 16.12], [6.583, 2.588, 18.165]]}, "structure_after_r2SCAN": {"cell_angstrom": [10.5, 10.5, 29.0], "elements": "Si O Si O O Si Si O Si O O O O Si O Si O O O O Si O Si O O Si Si Si O O O O Si O O Si O O O Si O O O Si O Si O O O O O O O Si Si O O O O O O O Si Si Si O Si O O Si O O Hf Hf Hf Hf Hf O O O Hf Hf O Hf Hf O O O O O O Hf O O O O O O Hf Hf O Hf O O O O O O Hf O O O Hf O Hf O Hf Hf O O O O O Hf O Hf O O O O O Hf Hf O Hf Hf O O O O O O O O Al O O Al O O O O O Al O Bi O Bi Bi Al O Bi O O", "tags": "11110010100100000000010111100001010100101010001010110011000111111111001122212222211122112112121211111212111212122212112122121212122112212111212211111111111111111111", "positions_angstrom": [[7.017, 4.773, 9.011], [6.704, 4.501, 12.256], [2.507, 0.506, 11.502], [0.196, 7.881, 12.574], [0.617, 8.298, 5.724], [5.634, 7.336, 8.404], [8.123, 3.994, 11.671], [6.863, 6.361, 8.854], [10.583, 9.35, 11.93], [8.092, 10.269, 7.8], [0.619, 5.64, 5.859], [4.986, 7.996, 9.744], [3.835, 1.949, 5.233], [0.667, 4.243, 6.689], [4.625, 6.351, 7.578], [8.202, 0.136, 6.205], [4.425, 3.103, 7.475], [7.179, 9.641, 5.393], [0.771, 4.534, 8.288], [8.822, 2.155, 8.434], [4.677, 1.736, 8.313], [5.609, 4.255, 9.54], [8.435, 2.931, 7.067], [2.547, 8.824, 9.347], [8.378, 2.37, 11.95], [5.212, 4.079, 12.744], [5.739, 1.021, 13.65], [1.352, 7.004, 6.319], [7.817, 1.752, 6.082], [5.42, 7.312, 5.232], [9.778, 3.491, 6.367], [10.555, 9.225, 10.299], [3.579, 0.453, 5.876], [10.515, 3.738, 14.689], [2.006, 3.444, 6.257], [3.678, 8.608, 10.504], [9.753, 10.49, 5.725], [1.272, 7.04, 7.953], [3.095, 7.606, 11.606], [5.799, 8.831, 5.798], [3.85, 10.122, 11.136], [2.869, 7.014, 5.771], [4.263, 0.375, 13.847], [7.788, 0.97, 8.848], [6.238, 1.427, 8.637], [0.658, 9.84, 6.221], [8.154, 4.366, 10.106], [2.009, 0.063, 5.667], [3.028, 4.99, 9.302], [0.725, 9.852, 7.83], [8.023, 0.384, 10.295], [9.346, 10.329, 12.439], [3.978, 0.544, 7.454], [3.627, 3.347, 6.079], [4.089, 3.94, 9.954], [1.708, 0.699, 10.057], [5.976, 8.555, 7.391], [4.214, 4.76, 5.48], [7.401, 4.099, 7.59], [2.448, 3.394, 14.579], [1.008, 6.029, 10.527], [3.94, 2.306, 9.684], [1.172, 2.924, 15.605], [1.554, 5.739, 9.046], [8.134, 0.745, 11.842], [4.085, 4.136, 11.572], [1.247, 9.789, 9.336], [9.302, 4.662, 12.516], [4.566, 9.791, 5.315], [4.319, 6.324, 5.975], [1.464, 10.077, 12.368], [2.588, 1.795, 12.47], [7.33, 5.302, 22.008], [9.917, 3.549, 23.107], [4.667, 10.551, 23.099], [3.068, 5.405, 18.027], [9.92, 10.548, 23.104], [8.77, 1.802, 23.532], [5.921, 7.05, 21.524], [3.199, 7.051, 21.719], [2.083, 5.302, 22.01], [5.574, 7.109, 19.404], [4.462, 5.344, 19.685], [0.559, 3.361, 19.414], [9.916, 7.047, 23.106], [5.961, 5.304, 23.483], [2.633, 5.597, 16.03], [1.566, 5.244, 19.619], [0.711, 8.804, 23.473], [2.2, 10.51, 17.979], [7.023, 5.291, 19.863], [2.084, 8.802, 22.003], [7.479, 10.484, 18.065], [8.769, 5.302, 23.534], [9.393, 3.876, 18.556], [0.71, 5.297, 23.48], [1.201, 9.0, 15.73], [1.922, 1.872, 19.734], [3.206, 8.741, 17.629], [3.344, 1.731, 17.966], [4.575, 1.787, 19.66], [7.332, 8.797, 22.004], [1.584, 7.218, 17.742], [3.196, 3.554, 21.723], [7.11, 1.851, 19.872], [4.569, 8.955, 19.231], [8.437, 5.281, 16.073], [0.672, 3.544, 21.524], [5.576, 3.576, 19.424], [8.451, 7.048, 21.713], [6.936, 7.092, 17.9], [5.918, 3.56, 21.523], [7.334, 1.802, 22.005], [3.196, 10.552, 21.711], [0.672, 10.547, 19.319], [5.96, 1.803, 23.472], [8.449, 1.853, 18.219], [5.861, 10.6, 19.373], [8.77, 8.794, 23.532], [9.433, 6.642, 18.514], [8.446, 3.553, 21.718], [3.52, 8.805, 23.53], [9.897, 1.69, 19.669], [4.667, 3.553, 23.109], [1.843, 8.783, 19.894], [2.081, 1.801, 22.005], [4.956, 11.026, 17.614], [3.52, 1.8, 23.53], [4.031, 3.644, 17.916], [0.669, 10.553, 21.519], [5.961, 8.802, 23.476], [8.319, 8.608, 18.205], [8.007, 5.27, 18.008], [3.52, 5.305, 23.54], [4.669, 7.052, 23.109], [0.543, 7.242, 19.486], [5.919, 10.547, 21.516], [8.978, 2.206, 16.284], [1.368, 3.092, 17.219], [7.033, 8.735, 19.913], [0.676, 7.047, 21.526], [9.149, 8.376, 16.375], [0.71, 1.797, 23.478], [8.443, 10.549, 21.722], [3.065, 5.087, 14.476], [1.828, 5.669, 13.248], [4.685, 5.003, 13.925], [2.91, 1.532, 14.22], [3.557, 1.538, 15.905], [6.328, 0.813, 15.124], [9.858, 8.931, 19.484], [10.021, 10.8, 17.623], [4.222, 6.946, 17.824], [4.804, 10.706, 15.848], [6.747, 0.385, 12.558], [0.796, 3.873, 12.643], [5.432, 2.563, 13.275], [8.274, 3.612, 14.947], [10.037, 10.348, 15.563], [1.552, 6.908, 11.952], [1.17, 1.397, 15.003], [0.339, 7.121, 15.836], [4.175, 9.099, 16.053], [6.906, 3.48, 17.86]]}, "run_times": ["melt and quench of 2 cells with the learned potential PET-MAD, 64 runs (164 atoms): 3,528 to 5,524 s each on 4 vCPUs (AMD EPYC).", "r²SCAN relaxation, 128 runs (164 atoms): 132 to 892 s each on 16 vCPUs (AMD EPYC, Intel Xeon).", "HSE06 single point, 4 runs (164 atoms): 434 to 742 s each on 16 vCPUs (AMD EPYC, Intel Xeon)."]}